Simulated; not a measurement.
{"series": "Dopants on 2.08% of the Se sites of 2H-MoSe₂ (6.7×10²⁰ cm⁻³)", "what_changes": "the dopant", "about": "These values are gathered from the members' own records, and the series may have further members that aren't given here. A pair of members is compared in the methods that have both. The methods disagree on it if two put it in opposite orders, each by more than any stated margin, and it's otherwise too close to tell if one is within that margin. Signs are counted likewise. A percentage is null where the mean size is within the margin. Agreement between methods doesn't show that they're right.", "quantities": [{"quantity": "free electrons for each dopant, with holes negative", "methods_and_checks": ["Plane-wave PAW calculations in VASP 6.6.1 (our patched build) of ordered supercells with the undoped lattice, on r²SCAN's structures (with rVV10 in a layered host), with no spin–orbit coupling. Our own script unfolds their bands onto the host's."], "members": [{"member": "C", "note": "In r²SCAN, TASK and LAK other states lie between the host's edges, so the cell's own gap is narrower.", "TASK": 0.0, "LAK": 0.0}, {"member": "N", "note": "In r²SCAN, TASK and LAK it has a moment. In r²SCAN, TASK and LAK its carriers are neither clearly free nor clearly bound. In r²SCAN, TASK and LAK a band edge isn't well defined."}, {"member": "O", "note": "In TASK other states lie between the host's edges, so the cell's own gap is narrower.", "HSE06": 0.0, "TASK": 0.0, "LAK": 0.0}, {"member": "F", "note": "It lowers its site's symmetry to the point group m. Another site or form lies close, and the other methods might prefer it. In r²SCAN, TASK and LAK it has a moment. In r²SCAN, TASK and LAK other states lie between the host's edges, so the cell's own gap is narrower.", "TASK": 0.0, "LAK": 0.0}, {"member": "Si", "note": "In HSE06, r²SCAN, TASK and LAK other states lie between the host's edges, so the cell's own gap is narrower.", "HSE06": 0.0, "TASK": 0.0, "LAK": 0.0}, {"member": "P", "note": "In TASK it mixes so much with the band that its mass is rough.", "HSE06": -1.0, "TASK": -1.0, "LAK": -1.0}, {"member": "S", "HSE06": 0.0, "TASK": 0.0, "LAK": 0.0}, {"member": "Cl", "note": "Another site or form lies close, and the other methods might prefer it. In r²SCAN, TASK and LAK it has a moment. In TASK and LAK its carriers are neither clearly free nor clearly bound. In HSE06, r²SCAN, TASK and LAK a band edge isn't well defined.", "HSE06": 1.0}, {"member": "Ge", "note": "In r²SCAN and LAK a band edge isn't well defined. In TASK other states lie between the host's edges, so the cell's own gap is narrower.", "TASK": 0.0, "LAK": 0.0}, {"member": "As", "HSE06": -1.0, "TASK": -1.0, "LAK": -1.0}, {"member": "Br", "note": "In TASK and LAK it has a moment. In HSE06, TASK and LAK its carriers are neither clearly free nor clearly bound. In TASK and LAK a band edge isn't well defined."}, {"member": "Sb", "note": "In r²SCAN it mixes so much with the band that its mass is rough.", "HSE06": -1.0, "TASK": -1.0, "LAK": -1.0}, {"member": "Te", "HSE06": 0.0, "TASK": 0.0, "LAK": 0.0}, {"member": "I", "note": "In HSE06, TASK and LAK it has a moment. In HSE06, TASK and LAK its carriers are neither clearly free nor clearly bound. In HSE06, TASK and LAK a band edge isn't well defined."}]}, {"quantity": "the gap between the cell's own filled and empty bands, at the undoped lattice, in eV", "methods_and_checks": ["Plane-wave PAW calculations in VASP 6.6.1 (our patched build) of ordered supercells with the undoped lattice, on r²SCAN's structures (with rVV10 in a layered host), with no spin–orbit coupling. Our own script unfolds their bands onto the host's. It's over the k-points that were run, and counts the dopant's own bands. It's negative where they overlap, and isn't given where the carriers are clearly free or a band is partly filled."], "members": [{"member": "C", "note": "In r²SCAN, TASK and LAK other states lie between the host's edges, so the cell's own gap is narrower.", "r²SCAN": 0.73, "TASK": 0.825, "LAK": 0.774}, {"member": "N", "note": "In r²SCAN, TASK and LAK it has a moment. In r²SCAN, TASK and LAK its carriers are neither clearly free nor clearly bound. In r²SCAN, TASK and LAK a band edge isn't well defined."}, {"member": "O", "note": "In TASK other states lie between the host's edges, so the cell's own gap is narrower.", "HSE06": 1.365, "r²SCAN": 0.975, "TASK": 1.098, "LAK": 1.04}, {"member": "F", "note": "It lowers its site's symmetry to the point group m. Another site or form lies close, and the other methods might prefer it. In r²SCAN, TASK and LAK it has a moment. In r²SCAN, TASK and LAK other states lie between the host's edges, so the cell's own gap is narrower.", "r²SCAN": 0.613, "TASK": 0.668, "LAK": 0.742}, {"member": "Si", "note": "In HSE06, r²SCAN, TASK and LAK other states lie between the host's edges, so the cell's own gap is narrower.", "HSE06": 1.109, "r²SCAN": 0.686, "TASK": 0.833, "LAK": 0.737}, {"member": "P", "note": "In TASK it mixes so much with the band that its mass is rough."}, {"member": "S", "HSE06": 1.391, "r²SCAN": 0.999, "TASK": 1.211, "LAK": 1.063}, {"member": "Cl", "note": "Another site or form lies close, and the other methods might prefer it. In r²SCAN, TASK and LAK it has a moment. In TASK and LAK its carriers are neither clearly free nor clearly bound. In HSE06, r²SCAN, TASK and LAK a band edge isn't well defined."}, {"member": "Ge", "note": "In r²SCAN and LAK a band edge isn't well defined. In TASK other states lie between the host's edges, so the cell's own gap is narrower.", "r²SCAN": 0.454, "TASK": 0.55, "LAK": 0.478}, {"member": "Br", "note": "In TASK and LAK it has a moment. In HSE06, TASK and LAK its carriers are neither clearly free nor clearly bound. In TASK and LAK a band edge isn't well defined."}, {"member": "Sb", "note": "In r²SCAN it mixes so much with the band that its mass is rough."}, {"member": "Te", "HSE06": 1.365, "r²SCAN": 0.98, "TASK": 1.202, "LAK": 1.046}, {"member": "I", "note": "In HSE06, TASK and LAK it has a moment. In HSE06, TASK and LAK its carriers are neither clearly free nor clearly bound. In HSE06, TASK and LAK a band edge isn't well defined."}], "agreement": {"margin": 0.01, "all methods": {"on_each_member's_sign": {"agree": 7, "disagree": 0}, "on_each_pair's_order": {"agree": 17, "disagree": 0, "too_close_to_tell": 4}}, "TASK against r²SCAN": {"on_each_member's_sign": {"agree": 7, "disagree": 0}, "on_each_pair's_order": {"agree": 18, "disagree": 0, "too_close_to_tell": 3}, "mean_difference": 0.136, "mean_absolute_difference_as_percent_of_the_mean_size": 17.5, "mean_absolute_difference_in_changes_between_members_as_percent_of_their_mean_size": 29.6}, "LAK against r²SCAN": {"on_each_member's_sign": {"agree": 7, "disagree": 0}, "on_each_pair's_order": {"agree": 19, "disagree": 0, "too_close_to_tell": 2}, "mean_difference": 0.0633, "mean_absolute_difference_as_percent_of_the_mean_size": 8.1, "mean_absolute_difference_in_changes_between_members_as_percent_of_their_mean_size": 14.0}, "HSE06 against r²SCAN": {"on_each_member's_sign": {"agree": 4, "disagree": 0}, "on_each_pair's_order": {"agree": 5, "disagree": 0, "too_close_to_tell": 1}, "mean_difference": 0.397, "mean_absolute_difference_as_percent_of_the_mean_size": 43.7, "mean_absolute_difference_in_changes_between_members_as_percent_of_their_mean_size": 12.3}}}, {"quantity": "the change in the gap between the host's band edges, at the undoped lattice, in eV", "methods_and_checks": ["Plane-wave PAW calculations in VASP 6.6.1 (our patched build) of ordered supercells with the undoped lattice, on r²SCAN's structures (with rVV10 in a layered host), with no spin–orbit coupling. Our own script unfolds their bands onto the host's. None of these functionals has the carriers' dynamical screening, which narrows a real doped crystal's gap, and only the hybrid has part of their exchange. The gap's narrowing by carriers missed our check: for Si in β-Ga₂O₃ and Zn in GaAs, HSE06 gave only about 12% of that inferred from measurements, and the meta-GGAs about 5%. For 11 isovalent dopants in tetrahedral hosts and In₂O₃, HSE06's change of gap, with the lattice free, always had the measured sign, and a median error of 0.02 eV, or 18% (15 to 34% in the meta-GGAs). It missed our check on the differences between one host's dopants. The array's shape matters. For 147 dopants in two shapes of cell, scaled to one concentration, r²SCAN's change of gap differed by a median of 0.012 eV (28% of it), and for one in ten by over 0.04 eV, or more than its own size. The edges are the host's own, at Γ and at 0.54 of the way from Γ to K, and each is the mean of any states that the dopant splits, at one k-point of the cell. Its own states, a split-off one or another valley may lie further into the gap."], "members": [{"member": "C", "note": "In r²SCAN, TASK and LAK other states lie between the host's edges, so the cell's own gap is narrower.", "r²SCAN": 0.137, "TASK": 0.133, "LAK": 0.131}, {"member": "N", "note": "In r²SCAN, TASK and LAK it has a moment. In r²SCAN, TASK and LAK its carriers are neither clearly free nor clearly bound. In r²SCAN, TASK and LAK a band edge isn't well defined."}, {"member": "O", "note": "In TASK other states lie between the host's edges, so the cell's own gap is narrower.", "HSE06": -0.001, "r²SCAN": -0.011, "TASK": -0.003, "LAK": -0.009}, {"member": "F", "note": "It lowers its site's symmetry to the point group m. Another site or form lies close, and the other methods might prefer it. In r²SCAN, TASK and LAK it has a moment. In r²SCAN, TASK and LAK other states lie between the host's edges, so the cell's own gap is narrower.", "r²SCAN": 0.006, "TASK": 0.021, "LAK": 0.006}, {"member": "Si", "note": "In HSE06, r²SCAN, TASK and LAK other states lie between the host's edges, so the cell's own gap is narrower.", "HSE06": 0.066, "r²SCAN": 0.069, "TASK": 0.064, "LAK": 0.069}, {"member": "P", "note": "In TASK it mixes so much with the band that its mass is rough.", "HSE06": -0.162, "r²SCAN": -0.09, "TASK": -0.104, "LAK": -0.093}, {"member": "S", "HSE06": 0.003, "r²SCAN": 0.001, "TASK": 0.001, "LAK": 0.0}, {"member": "Cl", "note": "Another site or form lies close, and the other methods might prefer it. In r²SCAN, TASK and LAK it has a moment. In TASK and LAK its carriers are neither clearly free nor clearly bound. In HSE06, r²SCAN, TASK and LAK a band edge isn't well defined."}, {"member": "Ge", "note": "In r²SCAN and LAK a band edge isn't well defined. In TASK other states lie between the host's edges, so the cell's own gap is narrower.", "TASK": 0.089}, {"member": "As", "HSE06": -0.1, "r²SCAN": -0.054, "TASK": -0.064, "LAK": -0.058}, {"member": "Br", "note": "In TASK and LAK it has a moment. In HSE06, TASK and LAK its carriers are neither clearly free nor clearly bound. In TASK and LAK a band edge isn't well defined.", "HSE06": -0.043, "r²SCAN": -0.04}, {"member": "Sb", "note": "In r²SCAN it mixes so much with the band that its mass is rough.", "HSE06": -0.089, "r²SCAN": -0.045, "TASK": -0.057, "LAK": -0.056}, {"member": "Te", "HSE06": -0.022, "r²SCAN": -0.018, "TASK": -0.02, "LAK": -0.017}, {"member": "I", "note": "In HSE06, TASK and LAK it has a moment. In HSE06, TASK and LAK its carriers are neither clearly free nor clearly bound. In HSE06, TASK and LAK a band edge isn't well defined.", "r²SCAN": -0.061}], "agreement": {"margin": 0.01, "all methods": {"on_each_member's_sign": {"agree": 7, "disagree": 0, "too_close_to_tell": 3}, "on_each_pair's_order": {"agree": 38, "disagree": 0, "too_close_to_tell": 5}}, "TASK against r²SCAN": {"on_each_member's_sign": {"agree": 6, "disagree": 0, "too_close_to_tell": 3}, "on_each_pair's_order": {"agree": 32, "disagree": 0, "too_close_to_tell": 4}, "mean_difference": -0.00267, "mean_absolute_difference_as_percent_of_the_mean_size": 16.2, "mean_absolute_difference_in_changes_between_members_as_percent_of_their_mean_size": 14.2}, "LAK against r²SCAN": {"on_each_member's_sign": {"agree": 6, "disagree": 0, "too_close_to_tell": 3}, "on_each_pair's_order": {"agree": 32, "disagree": 0, "too_close_to_tell": 4}, "mean_difference": -0.00244, "mean_absolute_difference_as_percent_of_the_mean_size": 6.5, "mean_absolute_difference_in_changes_between_members_as_percent_of_their_mean_size": 6.0}, "HSE06 against r²SCAN": {"on_each_member's_sign": {"agree": 6, "disagree": 0, "too_close_to_tell": 2}, "on_each_pair's_order": {"agree": 24, "disagree": 0, "too_close_to_tell": 4}, "mean_difference": -0.02, "mean_absolute_difference_as_percent_of_the_mean_size": 56.1, "mean_absolute_difference_in_changes_between_members_as_percent_of_their_mean_size": 62.0}}}, {"quantity": "the change in the gap once the lattice is free, in eV", "methods_and_checks": ["Plane-wave PAW calculations in VASP 6.6.1 (our patched build) of ordered supercells with the undoped lattice, on r²SCAN's structures (with rVV10 in a layered host), with no spin–orbit coupling. Our own script unfolds their bands onto the host's. None of these functionals has the carriers' dynamical screening, which narrows a real doped crystal's gap, and only the hybrid has part of their exchange. The gap's narrowing by carriers missed our check: for Si in β-Ga₂O₃ and Zn in GaAs, HSE06 gave only about 12% of that inferred from measurements, and the meta-GGAs about 5%. For 11 isovalent dopants in tetrahedral hosts and In₂O₃, HSE06's change of gap, with the lattice free, always had the measured sign, and a median error of 0.02 eV, or 18% (15 to 34% in the meta-GGAs). It missed our check on the differences between one host's dopants. The array's shape matters. For 147 dopants in two shapes of cell, scaled to one concentration, r²SCAN's change of gap differed by a median of 0.012 eV (28% of it), and for one in ten by over 0.04 eV, or more than its own size. The edges are the host's own, at Γ and at 0.54 of the way from Γ to K, and each is the mean of any states that the dopant splits, at one k-point of the cell. Its own states, a split-off one or another valley may lie further into the gap. To that is added the undoped host's change of gap, in r²SCAN+rVV10, under the strain that would free the doped cell."], "members": [{"member": "C", "note": "In r²SCAN, TASK and LAK other states lie between the host's edges, so the cell's own gap is narrower.", "r²SCAN": 0.133, "TASK": 0.128, "LAK": 0.127}, {"member": "N", "note": "In r²SCAN, TASK and LAK it has a moment. In r²SCAN, TASK and LAK its carriers are neither clearly free nor clearly bound. In r²SCAN, TASK and LAK a band edge isn't well defined."}, {"member": "O", "note": "In TASK other states lie between the host's edges, so the cell's own gap is narrower.", "HSE06": 0.015, "r²SCAN": 0.005, "TASK": 0.013, "LAK": 0.007}, {"member": "F", "note": "It lowers its site's symmetry to the point group m. Another site or form lies close, and the other methods might prefer it. In r²SCAN, TASK and LAK it has a moment. In r²SCAN, TASK and LAK other states lie between the host's edges, so the cell's own gap is narrower.", "r²SCAN": 0.008, "TASK": 0.022, "LAK": 0.008}, {"member": "Si", "note": "In HSE06, r²SCAN, TASK and LAK other states lie between the host's edges, so the cell's own gap is narrower.", "HSE06": 0.037, "r²SCAN": 0.04, "TASK": 0.035, "LAK": 0.04}, {"member": "P", "note": "In TASK it mixes so much with the band that its mass is rough.", "HSE06": -0.203, "r²SCAN": -0.132, "TASK": -0.145, "LAK": -0.134}, {"member": "S", "HSE06": 0.001, "r²SCAN": -0.001, "TASK": 0.0, "LAK": -0.002}, {"member": "Cl", "note": "Another site or form lies close, and the other methods might prefer it. In r²SCAN, TASK and LAK it has a moment. In TASK and LAK its carriers are neither clearly free nor clearly bound. In HSE06, r²SCAN, TASK and LAK a band edge isn't well defined."}, {"member": "Ge", "note": "In r²SCAN and LAK a band edge isn't well defined. In TASK other states lie between the host's edges, so the cell's own gap is narrower.", "TASK": 0.05}, {"member": "As", "HSE06": -0.144, "r²SCAN": -0.097, "TASK": -0.108, "LAK": -0.102}, {"member": "Br", "note": "In TASK and LAK it has a moment. In HSE06, TASK and LAK its carriers are neither clearly free nor clearly bound. In TASK and LAK a band edge isn't well defined.", "HSE06": -0.046, "r²SCAN": -0.043}, {"member": "Sb", "note": "In r²SCAN it mixes so much with the band that its mass is rough.", "HSE06": -0.113, "r²SCAN": -0.07, "TASK": -0.081, "LAK": -0.081}, {"member": "Te", "HSE06": -0.008, "r²SCAN": -0.003, "TASK": -0.005, "LAK": -0.002}, {"member": "I", "note": "In HSE06, TASK and LAK it has a moment. In HSE06, TASK and LAK its carriers are neither clearly free nor clearly bound. In HSE06, TASK and LAK a band edge isn't well defined.", "r²SCAN": -0.048}], "agreement": {"margin": 0.01, "all methods": {"on_each_member's_sign": {"agree": 6, "disagree": 0, "too_close_to_tell": 4}, "on_each_pair's_order": {"agree": 37, "disagree": 0, "too_close_to_tell": 6}}, "TASK against r²SCAN": {"on_each_member's_sign": {"agree": 5, "disagree": 0, "too_close_to_tell": 4}, "on_each_pair's_order": {"agree": 31, "disagree": 0, "too_close_to_tell": 5}, "mean_difference": -0.00267, "mean_absolute_difference_as_percent_of_the_mean_size": 14.3, "mean_absolute_difference_in_changes_between_members_as_percent_of_their_mean_size": 11.7}, "LAK against r²SCAN": {"on_each_member's_sign": {"agree": 5, "disagree": 0, "too_close_to_tell": 4}, "on_each_pair's_order": {"agree": 30, "disagree": 0, "too_close_to_tell": 6}, "mean_difference": -0.00244, "mean_absolute_difference_as_percent_of_the_mean_size": 5.7, "mean_absolute_difference_in_changes_between_members_as_percent_of_their_mean_size": 5.2}, "HSE06 against r²SCAN": {"on_each_member's_sign": {"agree": 5, "disagree": 0, "too_close_to_tell": 3}, "on_each_pair's_order": {"agree": 25, "disagree": 0, "too_close_to_tell": 3}, "mean_difference": -0.02, "mean_absolute_difference_as_percent_of_the_mean_size": 47.1, "mean_absolute_difference_in_changes_between_members_as_percent_of_their_mean_size": 47.6}}}, {"quantity": "the lattice's mean linear strain over the dopants' density, in Å³", "methods_and_checks": [{"for": ["C", "N", "O", "F", "Si", "S", "Ge", "Te"], "about": "r²SCAN+rVV10 in VASP 6.6.1 (our patched build): the stress of an ordered supercell, relaxed at the undoped lattice, over the host's stiffness. Against measured lattices, for 17 dopants in Si, Ge, diamond, GaAs, GaSb and two oxides, the median error in the strain over the dopants' density was 0.25 Å³, or 9%, with every sign right, which passed our check. In those oxides, Nb's in SrTiO₃ was 1% too large, and Sn's in In₂O₃ 37% too small. It has no layered host."}, {"for": ["P", "Cl", "As", "Br", "Sb", "I"], "about": "r²SCAN+rVV10 in VASP 6.6.1 (our patched build): the stress of an ordered supercell, relaxed at the undoped lattice, over the host's stiffness. Against measured lattices, for 17 dopants in Si, Ge, diamond, GaAs, GaSb and two oxides, the median error in the strain over the dopants' density was 0.25 Å³, or 9%, with every sign right, which passed our check. In those oxides, Nb's in SrTiO₃ was 1% too large, and Sn's in In₂O₃ 37% too small. It has no layered host. "}], "members": [{"member": "C", "note": "In r²SCAN, TASK and LAK other states lie between the host's edges, so the cell's own gap is narrower.", "r²SCAN+rVV10": -1.56}, {"member": "N", "note": "In r²SCAN, TASK and LAK it has a moment. In r²SCAN, TASK and LAK its carriers are neither clearly free nor clearly bound. In r²SCAN, TASK and LAK a band edge isn't well defined.", "r²SCAN+rVV10": -2.93}, {"member": "O", "note": "In TASK other states lie between the host's edges, so the cell's own gap is narrower.", "r²SCAN+rVV10": -2.92}, {"member": "F", "note": "It lowers its site's symmetry to the point group m. Another site or form lies close, and the other methods might prefer it. In r²SCAN, TASK and LAK it has a moment. In r²SCAN, TASK and LAK other states lie between the host's edges, so the cell's own gap is narrower.", "r²SCAN+rVV10": -1.74}, {"member": "Si", "note": "In HSE06, r²SCAN, TASK and LAK other states lie between the host's edges, so the cell's own gap is narrower.", "r²SCAN+rVV10": 0.24}, {"member": "P", "note": "In TASK it mixes so much with the band that its mass is rough.", "r²SCAN+rVV10": -2.93}, {"member": "S", "r²SCAN+rVV10": -1.18}, {"member": "Cl", "note": "Another site or form lies close, and the other methods might prefer it. In r²SCAN, TASK and LAK it has a moment. In TASK and LAK its carriers are neither clearly free nor clearly bound. In HSE06, r²SCAN, TASK and LAK a band edge isn't well defined.", "r²SCAN+rVV10": -1.59}, {"member": "Ge", "note": "In r²SCAN and LAK a band edge isn't well defined. In TASK other states lie between the host's edges, so the cell's own gap is narrower.", "r²SCAN+rVV10": -0.56}, {"member": "As", "r²SCAN+rVV10": -2.38}, {"member": "Br", "note": "In TASK and LAK it has a moment. In HSE06, TASK and LAK its carriers are neither clearly free nor clearly bound. In TASK and LAK a band edge isn't well defined.", "r²SCAN+rVV10": -0.38}, {"member": "Sb", "note": "In r²SCAN it mixes so much with the band that its mass is rough.", "r²SCAN+rVV10": 0.48}, {"member": "Te", "r²SCAN+rVV10": 2.99}, {"member": "I", "note": "In HSE06, TASK and LAK it has a moment. In HSE06, TASK and LAK its carriers are neither clearly free nor clearly bound. In HSE06, TASK and LAK a band edge isn't well defined.", "r²SCAN+rVV10": 2.45}]}, {"quantity": "the strain across c over the dopants' density, in Å³", "methods_and_checks": [{"for": ["C", "N", "O", "F", "Si", "S", "Ge", "Te"], "about": "r²SCAN+rVV10 in VASP 6.6.1 (our patched build): the stress of an ordered supercell, relaxed at the undoped lattice, over the host's stiffness. Against measured lattices, for 17 dopants in Si, Ge, diamond, GaAs, GaSb and two oxides, the median error in the strain over the dopants' density was 0.25 Å³, or 9%, with every sign right, which passed our check. In those oxides, Nb's in SrTiO₃ was 1% too large, and Sn's in In₂O₃ 37% too small. It has no layered host."}, {"for": ["P", "Cl", "As", "Br", "Sb", "I"], "about": "r²SCAN+rVV10 in VASP 6.6.1 (our patched build): the stress of an ordered supercell, relaxed at the undoped lattice, over the host's stiffness. Against measured lattices, for 17 dopants in Si, Ge, diamond, GaAs, GaSb and two oxides, the median error in the strain over the dopants' density was 0.25 Å³, or 9%, with every sign right, which passed our check. In those oxides, Nb's in SrTiO₃ was 1% too large, and Sn's in In₂O₃ 37% too small. It has no layered host. "}], "members": [{"member": "C", "note": "In r²SCAN, TASK and LAK other states lie between the host's edges, so the cell's own gap is narrower.", "r²SCAN+rVV10": -1.45}, {"member": "N", "note": "In r²SCAN, TASK and LAK it has a moment. In r²SCAN, TASK and LAK its carriers are neither clearly free nor clearly bound. In r²SCAN, TASK and LAK a band edge isn't well defined.", "r²SCAN+rVV10": -3.21}, {"member": "O", "note": "In TASK other states lie between the host's edges, so the cell's own gap is narrower.", "r²SCAN+rVV10": -5.72}, {"member": "F", "note": "It lowers its site's symmetry to the point group m. Another site or form lies close, and the other methods might prefer it. In r²SCAN, TASK and LAK it has a moment. In r²SCAN, TASK and LAK other states lie between the host's edges, so the cell's own gap is narrower.", "r²SCAN+rVV10": -2.44}, {"member": "Si", "note": "In HSE06, r²SCAN, TASK and LAK other states lie between the host's edges, so the cell's own gap is narrower.", "r²SCAN+rVV10": 3.97}, {"member": "P", "note": "In TASK it mixes so much with the band that its mass is rough.", "r²SCAN+rVV10": 1.51}, {"member": "S", "r²SCAN+rVV10": -1.34}, {"member": "Cl", "note": "Another site or form lies close, and the other methods might prefer it. In r²SCAN, TASK and LAK it has a moment. In TASK and LAK its carriers are neither clearly free nor clearly bound. In HSE06, r²SCAN, TASK and LAK a band edge isn't well defined.", "r²SCAN+rVV10": -1.14}, {"member": "Ge", "note": "In r²SCAN and LAK a band edge isn't well defined. In TASK other states lie between the host's edges, so the cell's own gap is narrower.", "r²SCAN+rVV10": 4.28}, {"member": "As", "r²SCAN+rVV10": 2.54}, {"member": "Br", "note": "In TASK and LAK it has a moment. In HSE06, TASK and LAK its carriers are neither clearly free nor clearly bound. In TASK and LAK a band edge isn't well defined.", "r²SCAN+rVV10": -0.07}, {"member": "Sb", "note": "In r²SCAN it mixes so much with the band that its mass is rough.", "r²SCAN+rVV10": 3.74}, {"member": "Te", "r²SCAN+rVV10": 1.97}, {"member": "I", "note": "In HSE06, TASK and LAK it has a moment. In HSE06, TASK and LAK its carriers are neither clearly free nor clearly bound. In HSE06, TASK and LAK a band edge isn't well defined.", "r²SCAN+rVV10": 1.41}]}, {"quantity": "the strain along c over the dopants' density, in Å³", "methods_and_checks": [{"for": ["C", "N", "O", "F", "Si", "S", "Ge", "Te"], "about": "r²SCAN+rVV10 in VASP 6.6.1 (our patched build): the stress of an ordered supercell, relaxed at the undoped lattice, over the host's stiffness. Against measured lattices, for 17 dopants in Si, Ge, diamond, GaAs, GaSb and two oxides, the median error in the strain over the dopants' density was 0.25 Å³, or 9%, with every sign right, which passed our check. In those oxides, Nb's in SrTiO₃ was 1% too large, and Sn's in In₂O₃ 37% too small. It has no layered host."}, {"for": ["P", "Cl", "As", "Br", "Sb", "I"], "about": "r²SCAN+rVV10 in VASP 6.6.1 (our patched build): the stress of an ordered supercell, relaxed at the undoped lattice, over the host's stiffness. Against measured lattices, for 17 dopants in Si, Ge, diamond, GaAs, GaSb and two oxides, the median error in the strain over the dopants' density was 0.25 Å³, or 9%, with every sign right, which passed our check. In those oxides, Nb's in SrTiO₃ was 1% too large, and Sn's in In₂O₃ 37% too small. It has no layered host. "}], "members": [{"member": "C", "note": "In r²SCAN, TASK and LAK other states lie between the host's edges, so the cell's own gap is narrower.", "r²SCAN+rVV10": -1.78}, {"member": "N", "note": "In r²SCAN, TASK and LAK it has a moment. In r²SCAN, TASK and LAK its carriers are neither clearly free nor clearly bound. In r²SCAN, TASK and LAK a band edge isn't well defined.", "r²SCAN+rVV10": -2.36}, {"member": "O", "note": "In TASK other states lie between the host's edges, so the cell's own gap is narrower.", "r²SCAN+rVV10": 2.68}, {"member": "F", "note": "It lowers its site's symmetry to the point group m. Another site or form lies close, and the other methods might prefer it. In r²SCAN, TASK and LAK it has a moment. In r²SCAN, TASK and LAK other states lie between the host's edges, so the cell's own gap is narrower.", "r²SCAN+rVV10": -0.34}, {"member": "Si", "note": "In HSE06, r²SCAN, TASK and LAK other states lie between the host's edges, so the cell's own gap is narrower.", "r²SCAN+rVV10": -7.23}, {"member": "P", "note": "In TASK it mixes so much with the band that its mass is rough.", "r²SCAN+rVV10": -11.81}, {"member": "S", "r²SCAN+rVV10": -0.87}, {"member": "Cl", "note": "Another site or form lies close, and the other methods might prefer it. In r²SCAN, TASK and LAK it has a moment. In TASK and LAK its carriers are neither clearly free nor clearly bound. In HSE06, r²SCAN, TASK and LAK a band edge isn't well defined.", "r²SCAN+rVV10": -2.49}, {"member": "Ge", "note": "In r²SCAN and LAK a band edge isn't well defined. In TASK other states lie between the host's edges, so the cell's own gap is narrower.", "r²SCAN+rVV10": -10.25}, {"member": "As", "r²SCAN+rVV10": -12.21}, {"member": "Br", "note": "In TASK and LAK it has a moment. In HSE06, TASK and LAK its carriers are neither clearly free nor clearly bound. In TASK and LAK a band edge isn't well defined.", "r²SCAN+rVV10": -1.0}, {"member": "Sb", "note": "In r²SCAN it mixes so much with the band that its mass is rough.", "r²SCAN+rVV10": -6.06}, {"member": "Te", "r²SCAN+rVV10": 5.03}, {"member": "I", "note": "In HSE06, TASK and LAK it has a moment. In HSE06, TASK and LAK its carriers are neither clearly free nor clearly bound. In HSE06, TASK and LAK a band edge isn't well defined.", "r²SCAN+rVV10": 4.54}]}, {"quantity": "the Fermi level's depth into the valence band, in eV", "methods_and_checks": ["Plane-wave PAW calculations in VASP 6.6.1 (our patched build) of ordered supercells with the undoped lattice, on r²SCAN's structures (with rVV10 in a layered host), with no spin–orbit coupling. Our own script unfolds their bands onto the host's. The rise of the absorption edge, or of the Fermi level over the valence edge, missed our check: for 10 donors in oxides and GaN, HSE06's was always above the measured one, by a median of 0.24 eV, or 82%, and the meta-GGAs' by 0.23 to 0.29 eV. It had the right order in 39 of the 41 pairs of one lab's samples that differ by over 0.05 eV. Between two shapes of cell, for 120 donors and acceptors in r²SCAN, the dopant's effect on the Fermi level differed by a median of 0.006 eV (2% of its depth), and for one in ten by over 0.04 eV (9%). Its effect on the mass differed by under 4% of the mass for nine in ten. "], "members": [{"member": "P", "note": "In TASK it mixes so much with the band that its mass is rough."}, {"member": "As", "HSE06": 0.305, "r²SCAN": 0.262, "TASK": 0.277, "LAK": 0.269}, {"member": "Sb", "note": "In r²SCAN it mixes so much with the band that its mass is rough.", "HSE06": 0.267, "r²SCAN": 0.228, "TASK": 0.24, "LAK": 0.237}], "agreement": {"margin": 0.03, "all methods": {"on_each_member's_sign": {"agree": 2, "disagree": 0}, "on_each_pair's_order": {"agree": 1, "disagree": 0}}, "r²SCAN against HSE06": {"on_each_member's_sign": {"agree": 2, "disagree": 0}, "on_each_pair's_order": {"agree": 1, "disagree": 0}, "mean_difference": -0.041, "mean_absolute_difference_as_percent_of_the_mean_size": 14.3, "mean_absolute_difference_in_changes_between_members_as_percent_of_their_mean_size": 10.5}, "TASK against HSE06": {"on_each_member's_sign": {"agree": 2, "disagree": 0}, "on_each_pair's_order": {"agree": 1, "disagree": 0}, "mean_difference": -0.0275, "mean_absolute_difference_as_percent_of_the_mean_size": 9.6, "mean_absolute_difference_in_changes_between_members_as_percent_of_their_mean_size": 2.6}, "LAK against HSE06": {"on_each_member's_sign": {"agree": 2, "disagree": 0}, "on_each_pair's_order": {"agree": 1, "disagree": 0}, "mean_difference": -0.033, "mean_absolute_difference_as_percent_of_the_mean_size": 11.5, "mean_absolute_difference_in_changes_between_members_as_percent_of_their_mean_size": 15.8}}}, {"quantity": "the holes' optical mass, in free electron masses", "methods_and_checks": ["Plane-wave PAW calculations in VASP 6.6.1 (our patched build) of ordered supercells with the undoped lattice, on r²SCAN's structures (with rVV10 in a layered host), with no spin–orbit coupling. Our own script unfolds their bands onto the host's. The masses missed our check against measured plasma energies: for 10 pairs of host and dopant, HSE06's median error was 32%, and the meta-GGAs' 19 to 34%. In HSE06, Mo in In₂O₃ got no mass, and counts as a miss. P in Ge was within 1%, Sn in In₂O₃ about 10% too light, C in GaAs 45% too heavy, and Nb in SrTiO₃ 65% too light. Two labs' masses for Al in ZnO themselves differ by a factor of 1.8. Between two shapes of cell, for 120 donors and acceptors in r²SCAN, the dopant's effect on the Fermi level differed by a median of 0.006 eV (2% of its depth), and for one in ten by over 0.04 eV (9%). Its effect on the mass differed by under 4% of the mass for nine in ten."], "members": [{"member": "P", "note": "In TASK it mixes so much with the band that its mass is rough.", "HSE06": 0.885, "r²SCAN": 1.02, "TASK": 0.97, "LAK": 1.01}, {"member": "As", "HSE06": 0.889, "r²SCAN": 1.02, "TASK": 0.965, "LAK": 1.0}, {"member": "Sb", "note": "In r²SCAN it mixes so much with the band that its mass is rough.", "HSE06": 0.961, "r²SCAN": 1.1, "TASK": 1.05, "LAK": 1.08}], "agreement": {"margin": 0.08, "all methods": {"on_each_member's_sign": {"agree": 3, "disagree": 0}, "on_each_pair's_order": {"agree": 0, "disagree": 0, "too_close_to_tell": 3}}, "r²SCAN against HSE06": {"on_each_member's_sign": {"agree": 3, "disagree": 0}, "on_each_pair's_order": {"agree": 0, "disagree": 0, "too_close_to_tell": 3}, "mean_difference": 0.135, "mean_absolute_difference_as_percent_of_the_mean_size": 14.8, "mean_absolute_difference_in_changes_between_members_as_percent_of_their_mean_size": null}, "TASK against HSE06": {"on_each_member's_sign": {"agree": 3, "disagree": 0}, "on_each_pair's_order": {"agree": 0, "disagree": 0, "too_close_to_tell": 3}, "mean_difference": 0.0833, "mean_absolute_difference_as_percent_of_the_mean_size": 9.1, "mean_absolute_difference_in_changes_between_members_as_percent_of_their_mean_size": null}, "LAK against HSE06": {"on_each_member's_sign": {"agree": 3, "disagree": 0}, "on_each_pair's_order": {"agree": 0, "disagree": 0, "too_close_to_tell": 3}, "mean_difference": 0.118, "mean_absolute_difference_as_percent_of_the_mean_size": 13.0, "mean_absolute_difference_in_changes_between_members_as_percent_of_their_mean_size": null}}}, {"quantity": "the holes' optical mass over that of the undoped host's rigid bands with as many, less one, in %", "methods_and_checks": ["Plane-wave PAW calculations in VASP 6.6.1 (our patched build) of ordered supercells with the undoped lattice, on r²SCAN's structures (with rVV10 in a layered host), with no spin–orbit coupling. Our own script unfolds their bands onto the host's. Between two shapes of cell, for 120 donors and acceptors in r²SCAN, the dopant's effect on the Fermi level differed by a median of 0.006 eV (2% of its depth), and for one in ten by over 0.04 eV (9%). Its effect on the mass differed by under 4% of the mass for nine in ten."], "members": [{"member": "P", "note": "In TASK it mixes so much with the band that its mass is rough.", "HSE06": 0.0, "r²SCAN": 4.0, "TASK": 5.0, "LAK": 4.0}, {"member": "As", "HSE06": 0.0, "r²SCAN": 4.0, "TASK": 4.0, "LAK": 4.0}, {"member": "Sb", "note": "In r²SCAN it mixes so much with the band that its mass is rough.", "HSE06": 8.0, "r²SCAN": 12.0, "TASK": 13.0, "LAK": 12.0}], "agreement": {"margin": 8.0, "all methods": {"on_each_member's_sign": {"agree": 0, "disagree": 0, "too_close_to_tell": 3}, "on_each_pair's_order": {"agree": 0, "disagree": 0, "too_close_to_tell": 3}}, "r²SCAN against HSE06": {"on_each_member's_sign": {"agree": 0, "disagree": 0, "too_close_to_tell": 3}, "on_each_pair's_order": {"agree": 0, "disagree": 0, "too_close_to_tell": 3}, "mean_difference": 4.0, "mean_absolute_difference_as_percent_of_the_mean_size": null, "mean_absolute_difference_in_changes_between_members_as_percent_of_their_mean_size": null}, "TASK against HSE06": {"on_each_member's_sign": {"agree": 0, "disagree": 0, "too_close_to_tell": 3}, "on_each_pair's_order": {"agree": 0, "disagree": 0, "too_close_to_tell": 3}, "mean_difference": 4.67, "mean_absolute_difference_as_percent_of_the_mean_size": null, "mean_absolute_difference_in_changes_between_members_as_percent_of_their_mean_size": null}, "LAK against HSE06": {"on_each_member's_sign": {"agree": 0, "disagree": 0, "too_close_to_tell": 3}, "on_each_pair's_order": {"agree": 0, "disagree": 0, "too_close_to_tell": 3}, "mean_difference": 4.0, "mean_absolute_difference_as_percent_of_the_mean_size": null, "mean_absolute_difference_in_changes_between_members_as_percent_of_their_mean_size": null}}}, {"quantity": "the scattering potential for electrons, in eV Å³", "methods_and_checks": ["Plane-wave PAW calculations in VASP 6.6.1 (our patched build) of ordered supercells with the undoped lattice, on r²SCAN's structures (with rVV10 in a layered host), with no spin–orbit coupling. Our own script unfolds their bands onto the host's. The array folds host states near the conduction edge onto each other, and the dopant's self-consistent potential mixes them. The scattering potential is the root-mean-square matrix element between those that first become nearly level, about 0.01 eV from the edge and 0.63 Å⁻¹ apart, times the cell's volume. Where a second band is nearly level at the same wavevector, the mean includes the element with it too, which may be zero by symmetry. In the Born approximation the rate of scattering between them goes as its square. It isn't a mobility, and says nothing of scattering between other states. It's left out where the dopant mixes them strongly with further levels. It hasn't been checked against measurements."], "members": [{"member": "S", "HSE06": 2.0}, {"member": "Te", "HSE06": 6.0, "r²SCAN": 5.0, "TASK": 5.0, "LAK": 4.0}]}]}